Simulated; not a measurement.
{"formula": "Rb2In3", "space_group": "I4/mmm", "property": "relaxed structure and formation energy", "method": {"name": "r²SCAN", "program": "dft", "known_error": "On alloys and other crystals with few anions or none in our tests, it missed measured formation enthalpies by 0.05 eV per atom and volumes by 1.5% on average. Its competing phases and elements may have used one too. Put on one zero, their energies agreed within 0.13 meV per atom in nine of ten, but about one magnetic run in fifty ended in another state."}, "notes": ["A learned potential took the relaxation's first steps, and DFT finished it. No distortion of lower symmetry was looked for, except any that an order of spins or orbitals brings, so the crystal may be unstable against one.", "The hull is built from a list of measured and predicted phases of these elements, in the same method. Most of those were relaxed by a learned potential and then loosely by DFT, which in a few left the potential's cell as it was.", "A label such as Rb1 counts that element's sites, in the structure's order.", "The formation energy is relative to bcc Rb and tetragonal In.", "Our list of phases has no other structure of this formula, so none was compared."], "caution": "Some of these results are doubtful; see the notes after them.", "values": {"formation_energy_eV_per_atom": -0.274, "energy_above_hull_meV_per_atom": 0, "cohesive_energy_eV_per_atom": 2.01, "band_gap_eV": 0.28, "gap_is_direct": true, "least_direct_gap_eV": 0.28, "density_g_per_cm3": 4.49, "volume_Å3_per_atom": 38.1, "magnetic_order": "none", "dimensions_of_bonding": 3, "is_polar": false, "nearest_neighbours_Å": {"In–In": 2.83, "Rb–Rb": 3.49, "Rb–In": 3.83}, "neighbours": {"Rb1": "8 In (4 at 3.83 and 4 at 4.23 Å) and 4 Rb at 4.12 Å", "Rb2": "5 Rb (1 at 3.49 and 4 at 4.12 Å) and 9 In (1 at 3.89 and 8 at 4.12 Å)", "In1": "4 In at 3.11 Å and 5 Rb (4 at 3.83 and 1 at 3.89 Å)", "In2": "5 In (1 at 2.83, 2 at 2.89 and 2 at 3.11 Å) and 6 Rb (4 at 4.12 and 2 at 4.23 Å) [1 more In at 4.09 Å]"}, "lowest_mixture_of_other_formulas": [{"formula": "Rb8In11", "space_group": "R-3c", "share_of_atoms": 0.905, "formation_energy_eV_per_atom": -0.264, "structure_is_from": "the Materials Project"}, {"formula": "RbIn4", "space_group": "I4/mmm", "share_of_atoms": 0.095, "formation_energy_eV_per_atom": -0.243, "structure_is_from": "the Materials Project"}], "energy_above_that_mixture_meV_per_atom": -11}, "structure": {"cell": {"a": 6.914, "c": 15.941}, "sites": [["Rb", "4d", 0, 0.5, 0.25], ["Rb", "4e", 0, 0, 0.3905], ["In", "4e", 0, 0, 0.1468], ["In", "8i", 0.2956, 0, 0]], "relaxed_in": "r²SCAN", "before_relaxation": {"source": "a calculated one from the Materials Project", "space_group": "I4/mmm", "cell": {"a": 6.916, "c": 15.934}, "sites": [["Rb", "4d", 0, 0.5, 0.25], ["Rb", "4e", 0, 0, 0.3902], ["In", "4e", 0, 0, 0.147], ["In", "8i", 0.2954, 0, 0]]}}, "notes_on_the_results": {"notes": ["With a gap as narrow as this crystal's, r²SCAN can put the wrong valley lowest, as it does in Ge.", "The relaxed crystal is itself among the listed phases, one from the Materials Project, and the Materials Project or the COD lists a sample in its space group.", "No moments survive from a start with parallel spins.", "The band gap is direct, at the zone-boundary point k = (0.5, 0.5, 0.5). The conduction bands are as low at the zone-boundary point k = (0.5, 0.5, 0), to within 0.01 eV. Here k is in the reciprocal axes of the conventional cell.", "In r²SCAN, a gap as narrow as this crystal's is often half the real one, or less."]}, "run_times": {"relaxation_and_ground_state": ["r²SCAN single point (10 atoms, 32 k-points, spin-polarised): 8 s on 4 vCPUs (AMD EPYC).", "r²SCAN relaxation (10 atoms, 75 k-points, 5 steps): 9 s on 4 vCPUs (AMD EPYC).", "r²SCAN relaxation (10 atoms, 147 k-points, 3 steps): 6 s on 16 vCPUs (AMD EPYC).", "r²SCAN single point with band energies, 4 runs (10 atoms, 75 k-points): from 7 s (bands at 15 k-points) to 13 s (bands at 39 k-points) on 4 vCPUs (AMD EPYC), summing to 37 s.", "Together these used 5.2 vCPU-minutes."]}}